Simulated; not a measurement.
{"material": "I4/mmm In(110) on P4/nmm ZrSiS(001)", "family": "joints between two conductors", "design": {"substrate": "ZrSiS", "film": "In", "fit": 1}, "method": "One abrupt interface between two stoichiometric slabs in vacuum, at 0 K, with the film strained to the substrate. Indices are on the axes of each space group's standard setting. Each crystal was relaxed beforehand in r²SCAN+rVV10 in VASP. The learned potential PET-MAD ranked its faces and endings, and with D3 chose the arrangement, and but for magnetic metals and some other magnets set the film's thinning and inner displacements and each slab's far face, which DFT holds as they are. r²SCAN+rVV10 in our DFT code (PAW, 480 eV, dipole correction) relaxed up to 6 Å on each side of the interface, and the same atoms of each slab alone, for up to three pairs of endings. The values are those of the pair with the highest work of separation less the cost of its two cuts, which is the potential's less what the bare slabs gain in DFT.", "check_against_measurements": {"summary": "The works were compared with published values for 30 pairs. The 6 pairs of solid elements, whose values rest on estimated surface energies, were 0.27 J/m² off (root mean square), but the 24 of a metal on a carbide, nitride or boride, mostly measured as liquid drops and then raised by 28% (the median by which the solid metals' calculated surface energies exceed their liquids' measured surface tensions), were 1.3 J/m² too high on average, and their differences hardly beat predicting none (1.15 against 1.26 J/m²). The work functions of 41 faces, nearly all of elements, were 0.31 eV off, and 0.11 eV too low on average. Works between other compounds, and the distance, are unchecked. About a fifth of the library was added after this comparison: most of its magnets, ordered alloys and semimetals, every crystal of over 24 atoms, and those with Pr, Nd or a noble gas.", "properties": {"work of separation": {"bar": "missed, with an error in a change of 1.18 J/m², against a bar of 0.45 and 1.44 for predicting no change", "least_change_taken_as_resolved": "1.45 J/m²"}, "contact potential": {"bar": "missed, with an error in a change of 0.41 eV, against a bar of 0.30 and 0.82 for predicting no change", "least_change_taken_as_resolved": "0.45 eV"}}}, "warnings": ["Nothing tests how far the two crystals would react in time, or whether this interface could be grown. Other faces, endings or oxygen contents can give very different values."], "caution": "Some of these results are doubtful; see the notes after them.", "substrate": {"formula": "ZrSiS", "space_group": "P4/nmm", "face": "(001)", "cells_in_the_ending": 1, "outer_planes_before_relaxing": "S, Zr at 0.9 Å", "on_the_relaxed_bare_face": "each element's outermost atom lies at a depth of 0.0 Å for S, 1.0 Å for Zr and 3.2 Å for Si", "bare_work_function_eV": 4.82}, "film": {"formula": "In", "space_group": "I4/mmm", "face": "(110)", "cells_in_the_ending": 1, "outer_planes_before_relaxing": "In, In at 2.3 Å", "note": "The lattice lengths are the unstrained crystal's, and the bare levels the strained film's.", "bare_work_function_eV": 4.05}, "fit": "9 cells of In(110) on 8 of ZrSiS(001), with [1-1-1] along [110], in 100.5 Å² and 141 atoms; the film is strained by +1.0% and +0.1% in the plane and −0.9% along its normal", "values": {"work_of_separation_J_per_m2": 0.51, "shortest_distance_across_A": 2.84, "contact_potential_eV": -0.77}, "standard_errors": {}, "definitions": {"work_of_separation_J_per_m2": "The energy to part the interface into two relaxed slabs, with the film still strained.", "shortest_distance_across_A": "The shortest distance between an atom of the substrate and one of the film.", "contact_potential_eV": "The film's work function less the substrate's, on the bare faces that join."}, "search": ["the learned potential PET-MAD, with D3's dispersion, relaxed 32 placings, and has a work of separation of 0.56 J/m² for this one", "ZrSiS ends, before relaxing and in one cell of its face, in S, Zr at 0.9 Å"], "other_endings": [], "bonding": "shortest distance across 2.84 Å (In–S, the film's atom first); contacts within 1.17 times their covalent radii and 0.7 Å of both atoms' shortest: In–S 4.0 per nm² at 2.84–2.86 Å, In–Zr 5.0 per nm² at 3.57–3.59 Å", "structure": {"cell_A": [[7.088, 7.088, 0.0], [-7.088, 7.088, 0.0], [0.0, 0.0, 40.32]], "symbols": "S Zr Si Si Zr S S Zr Si Si Zr S S Zr Si Si Zr S S Zr Si Si Zr S S Zr Si Si Zr S S Zr Si Si Zr S S Zr Si Si Zr S S Zr Si Si Zr S S Zr Si Si Zr S S Zr Si Si Zr S S Zr Si Si Zr S S Zr Si Si Zr S S Zr Si Si Zr S S Zr Si Si Zr S S Zr Si Si Zr S S Zr Si Si Zr S In In In In In In In In In In In In In In In In In In In In In In In In In In In In In In In In In In In In In In In In In In In In In", "substrate_atoms": 96, "positions_from_the_learned_potential_A": [[-1.77, 3.55, 7.09], [-3.54, 5.32, 8.04], [3.54, 10.63, 10.21], [-1.77, 5.32, 10.21], [-1.77, 3.54, 12.37], [-3.54, 5.32, 13.25], [-1.77, 3.54, 15.23], [-3.54, 5.32, 16.12], [-3.54, 3.54, 18.29], [-1.77, 5.31, 18.29], [-1.77, 3.55, 20.47], [-3.55, 5.33, 21.41], [-1.77, 7.09, 7.09], [-3.54, 8.86, 8.04], [-3.55, 7.09, 10.21], [-1.77, 8.86, 10.21], [-1.77, 7.09, 12.37], [-3.54, 8.86, 13.25], [-1.77, 7.09, 15.23], [-3.54, 8.86, 16.12], [-3.54, 7.09, 18.28], [-1.77, 8.86, 18.28], [-1.77, 7.09, 20.43], [-3.54, 8.86, 21.39], [-5.31, 7.09, 7.09], [0.0, 1.77, 8.04], [7.09, 7.09, 10.21], [-5.32, 8.86, 10.21], [-5.32, 7.09, 12.37], [-0.0, 1.77, 13.25], [-5.32, 7.09, 15.23], [-0.0, 1.77, 16.12], [7.09, 7.09, 18.28], [1.77, 1.77, 18.28], [-5.31, 7.09, 20.43], [0.01, 1.76, 21.41], [1.77, 3.55, 7.09], [0.0, 5.32, 8.04], [-0.0, 3.54, 10.21], [1.77, 5.32, 10.21], [1.77, 3.54, 12.37], [-0.0, 5.32, 13.25], [1.77, 3.54, 15.23], [-0.0, 5.32, 16.12], [-0.0, 3.54, 18.29], [1.77, 5.31, 18.28], [1.77, 3.54, 20.43], [0.01, 5.33, 21.41], [1.77, 7.09, 7.09], [0.0, 8.86, 8.04], [-0.0, 7.09, 10.21], [1.77, 8.86, 10.21], [1.77, 7.09, 12.37], [-0.0, 8.86, 13.25], [1.77, 7.09, 15.23], [-0.0, 8.86, 16.12], [0.0, 7.09, 18.28], [1.77, 8.86, 18.28], [1.77, 7.09, 20.43], [-0.01, 8.86, 21.38], [1.77, 10.63, 7.09], [0.0, 12.41, 8.04], [-0.0, 10.63, 10.21], [1.77, 12.4, 10.21], [1.77, 10.63, 12.37], [-0.0, 12.4, 13.25], [1.77, 10.63, 15.23], [-0.0, 12.4, 16.12], [0.0, 10.63, 18.28], [1.77, 12.4, 18.28], [1.77, 10.63, 20.43], [-0.0, 12.4, 21.38], [-1.77, 10.63, 7.09], [3.55, 5.32, 8.04], [3.54, 3.54, 10.21], [-1.77, 12.4, 10.21], [-1.77, 10.63, 12.37], [3.54, 5.32, 13.25], [-1.77, 10.63, 15.23], [3.54, 5.32, 16.12], [3.54, 3.54, 18.28], [5.31, 5.32, 18.28], [-1.77, 10.63, 20.41], [3.55, 5.31, 21.39], [5.32, 7.09, 7.09], [3.55, 8.86, 8.04], [3.54, 7.09, 10.21], [5.32, 8.86, 10.21], [5.32, 7.09, 12.37], [3.54, 8.86, 13.25], [5.32, 7.09, 15.23], [3.54, 8.86, 16.12], [3.54, 7.09, 18.28], [-1.77, 1.78, 18.29], [5.32, 7.09, 20.43], [3.53, 8.85, 21.41], [-1.78, 3.64, 33.23], [0.58, 3.63, 30.92], [-1.78, 3.64, 28.6], [0.54, 3.63, 26.31], [-1.75, 3.59, 23.89], [0.58, 6.0, 33.23], [2.94, 6.0, 30.92], [0.58, 6.0, 28.6], [3.2, 5.74, 26.29], [0.72, 6.07, 24.16], [2.94, 8.36, 33.23], [5.31, 8.36, 30.92], [2.94, 8.36, 28.6], [5.32, 8.39, 26.3], [2.87, 8.25, 24.16], [0.58, 1.27, 33.23], [-4.14, 8.36, 30.92], [0.58, 1.28, 28.6], [-3.93, 8.53, 26.33], [0.68, 1.15, 24.17], [2.94, 3.64, 33.23], [-1.78, 10.72, 30.92], [2.94, 3.64, 28.6], [-1.77, 10.66, 25.12], [2.58, 3.59, 23.8], [5.31, 6.0, 33.23], [0.58, 13.08, 30.92], [5.3, 6.0, 28.6], [0.37, 12.84, 26.31], [5.32, 6.33, 23.79], [-4.14, 6.0, 33.23], [-1.78, 6.0, 30.92], [-4.15, 6.0, 28.6], [-1.77, 5.9, 26.27], [-4.24, 6.08, 24.16], [-1.78, 8.36, 33.23], [0.58, 8.36, 30.92], [-1.78, 8.36, 28.6], [0.39, 8.53, 26.34], [-1.76, 7.94, 23.79], [0.58, 10.72, 33.23], [2.94, 10.72, 30.92], [0.58, 10.73, 28.6], [3.02, 10.71, 26.3], [0.97, 10.69, 23.8]], "relaxed_positions_A": [[-1.77, 3.55, 7.09], [-3.54, 5.32, 8.04], [3.54, 10.63, 10.21], [-1.77, 5.32, 10.21], [-1.77, 3.54, 12.37], [-3.54, 5.32, 13.25], [-1.77, 3.54, 15.23], [-3.54, 5.32, 16.12], [-3.54, 3.54, 18.32], [-1.77, 5.31, 18.32], [-1.77, 3.54, 20.5], [-3.56, 5.33, 21.48], [-1.77, 7.09, 7.09], [-3.54, 8.86, 8.04], [-3.55, 7.09, 10.21], [-1.77, 8.86, 10.21], [-1.77, 7.09, 12.37], [-3.54, 8.86, 13.25], [-1.77, 7.09, 15.23], [-3.54, 8.86, 16.12], [-3.54, 7.09, 18.31], [-1.77, 8.86, 18.31], [-1.77, 7.09, 20.46], [-3.54, 8.87, 21.47], [-5.31, 7.09, 7.09], [0.0, 1.77, 8.04], [7.09, 7.09, 10.21], [-5.32, 8.86, 10.21], [-5.32, 7.09, 12.37], [0.0, 1.77, 13.25], [-5.32, 7.09, 15.23], [0.0, 1.77, 16.12], [7.09, 7.09, 18.31], [1.77, 1.77, 18.31], [-5.32, 7.09, 20.46], [0.01, 1.76, 21.48], [1.77, 3.55, 7.09], [0.0, 5.32, 8.04], [-0.0, 3.54, 10.21], [1.77, 5.32, 10.21], [1.77, 3.54, 12.37], [0.0, 5.32, 13.25], [1.77, 3.54, 15.23], [0.0, 5.32, 16.12], [-0.0, 3.54, 18.32], [1.77, 5.32, 18.31], [1.78, 3.54, 20.46], [0.01, 5.33, 21.48], [1.77, 7.09, 7.09], [0.0, 8.86, 8.04], [-0.0, 7.09, 10.21], [1.77, 8.86, 10.21], [1.77, 7.09, 12.37], [0.0, 8.86, 13.25], [1.77, 7.09, 15.23], [0.0, 8.86, 16.12], [0.0, 7.09, 18.31], [1.77, 8.86, 18.31], [1.77, 7.09, 20.46], [-0.01, 8.87, 21.47], [1.77, 10.63, 7.09], [0.0, 12.41, 8.04], [-0.0, 10.63, 10.21], [1.77, 12.4, 10.21], [1.77, 10.63, 12.37], [0.0, 12.4, 13.25], [1.77, 10.63, 15.23], [0.0, 12.4, 16.12], [0.0, 10.63, 18.31], [1.77, 12.4, 18.31], [1.77, 10.63, 20.46], [-0.01, 12.4, 21.47], [-1.77, 10.63, 7.09], [3.55, 5.32, 8.04], [3.54, 3.54, 10.21], [-1.77, 12.4, 10.21], [-1.77, 10.63, 12.37], [3.54, 5.32, 13.25], [-1.77, 10.63, 15.23], [3.54, 5.32, 16.12], [3.54, 3.54, 18.31], [5.32, 5.32, 18.31], [-1.77, 10.63, 20.44], [3.55, 5.31, 21.47], [5.32, 7.09, 7.09], [3.55, 8.86, 8.04], [3.54, 7.09, 10.21], [5.32, 8.86, 10.21], [5.32, 7.09, 12.37], [3.54, 8.86, 13.25], [5.32, 7.09, 15.23], [3.54, 8.86, 16.12], [3.54, 7.09, 18.31], [-1.77, 1.78, 18.32], [5.32, 7.08, 20.46], [3.53, 8.85, 21.48], [-1.77, 3.62, 33.61], [0.59, 3.61, 31.3], [-1.77, 3.62, 28.98], [0.55, 3.62, 26.53], [-1.77, 3.58, 24.06], [0.59, 5.98, 33.61], [2.95, 5.97, 31.3], [0.59, 5.98, 28.98], [3.13, 5.79, 26.6], [0.7, 6.06, 24.16], [2.95, 8.34, 33.61], [5.32, 8.34, 31.3], [2.95, 8.34, 28.98], [5.32, 8.38, 26.55], [2.87, 8.24, 24.18], [0.59, 1.25, 33.61], [-4.13, 8.34, 31.3], [0.59, 1.25, 28.98], [-3.98, 8.49, 26.63], [0.68, 1.15, 24.18], [2.95, 3.62, 33.61], [-1.77, 10.7, 31.3], [2.95, 3.62, 28.98], [-1.77, 10.67, 25.64], [2.65, 3.59, 23.93], [5.32, 5.98, 33.61], [0.59, 13.06, 31.3], [5.32, 5.98, 28.98], [0.42, 12.89, 26.6], [5.32, 6.27, 23.94], [-4.13, 5.98, 33.61], [-1.77, 5.97, 31.3], [-4.13, 5.98, 28.98], [-1.77, 5.91, 26.52], [-4.23, 6.07, 24.16], [-1.77, 8.34, 33.61], [0.59, 8.34, 31.3], [-1.77, 8.34, 28.98], [0.44, 8.48, 26.63], [-1.76, 8.02, 23.93], [0.59, 10.7, 33.61], [2.95, 10.7, 31.3], [0.59, 10.7, 28.98], [3.0, 10.71, 26.53], [0.9, 10.69, 23.94]], "largest_force_eV_per_A": 0.038}, "notes_on_the_results": {"warnings": ["ZrSiS has few states at its Fermi level, which its faces, strain or doping can therefore move, and it's calculated without spin–orbit coupling.", "The calculated cell of In differs in shape from its measured one by over 5%, so the fit and the strains may not be the real crystal's."]}, "run_times": ["structure search with the learned potential PET-MAD and D3 (141 atoms): 156 s on 16 vCPUs (AMD EPYC).", "r²SCAN+rVV10 relaxation of a slab in our DFT code, 3 runs (45 to 141 atoms): 54 to 284 s each on 16 vCPUs (AMD EPYC).", "r²SCAN+rVV10 single point of a slab in our DFT code (141 atoms): 309 s on 60 vCPUs (Intel Xeon).", "r²SCAN+rVV10 single point of a slab in our DFT code, 2 runs (45 to 96 atoms): 93 to 107 s each on 16 vCPUs (AMD EPYC)."]}